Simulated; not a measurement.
{"formula": "Ba2MoO5", "space_group": "P1", "property": "surface energy and band edges", "of": {"face": "(1 -2 0)", "terminations": ["2 O, with O at 1.00 Å beneath it as cut", "O, with 2 O at 1.06 Å beneath it as cut"]}, "method": {"name": "r²SCAN on a slab", "program": "dft"}, "notes": ["The cut isn't flat, but goes round some atoms.", "The cut breaks 12.5 Ba–O (2.59 to 3.26 Å) bonds per nm², for the two new faces together.", "The slab's two sides differ, so its energy and stress are their means, and any pair of numbers is in the order of the terminations.", "The slab is bare and stoichiometric. A learned potential (PET-OMat) chose its cut.", "The remaining notes are on the crystal's structure and ground state.", "The gap in r²SCAN is typically 20 to 30% too narrow, by our tests."], "caution": "Some of these results are doubtful; see the notes after them.", "values": {"mean_surface_energy_J_per_m2": null, "ionisation_energy_eV": null, "electron_affinity_eV": null}, "structure": {"cell": {"a": 4.436, "b": 11.704, "c": 11.982, "alpha": 90, "beta": 90.26, "gamma": 90.21}, "sites": [["Ba", "1a", 0, 0, 0], ["Ba", "1a", 0.0018, 0.0304, 0.3561], ["Ba", "1a", 0.0064, 0.53, 0.2794], ["Ba", "1a", 0.0198, 0.5007, 0.6353], ["Ba", "1a", 0.5083, 0.2306, 0.1346], ["Ba", "1a", 0.5209, 0.7013, 0.8562], ["Ba", "1a", 0.5223, 0.2012, 0.779], ["Ba", "1a", 0.5331, 0.7308, 0.5002], ["Mo", "1a", 0.1089, 0.929, 0.695], ["Mo", "1a", 0.4198, 0.8022, 0.1953], ["Mo", "1a", 0.4245, 0.3026, 0.4403], ["Mo", "1a", 0.9354, 0.4287, 0.9403], ["O", "1a", 0.0115, 0.8873, 0.5569], ["O", "1a", 0.0146, 0.8332, 0.8061], ["O", "1a", 0.0149, 0.1179, 0.1749], ["O", "1a", 0.021, 0.5733, 0.9057], ["O", "1a", 0.0226, 0.0733, 0.7291], ["O", "1a", 0.0281, 0.618, 0.4603], ["O", "1a", 0.0247, 0.8067, 0.1957], ["O", "1a", 0.0287, 0.3331, 0.8292], ["O", "1a", 0.0295, 0.3083, 0.4399], ["O", "1a", 0.0326, 0.3876, 0.0785], ["O", "1a", 0.504, 0.9239, 0.696], ["O", "1a", 0.5073, 0.1579, 0.4064], ["O", "1a", 0.5111, 0.1128, 0.9597], ["O", "1a", 0.508, 0.658, 0.2298], ["O", "1a", 0.5139, 0.8979, 0.3067], ["O", "1a", 0.5174, 0.3976, 0.3284], ["O", "1a", 0.5162, 0.8441, 0.0575], ["O", "1a", 0.5225, 0.6134, 0.6753], ["O", "1a", 0.5251, 0.3447, 0.578], ["O", "1a", 0.5402, 0.4228, 0.9394]], "relaxed_in": "r²SCAN", "starting_structure": "a calculated one from the Alexandria database", "slab": {"atoms": 160, "thickness_A": 17.7, "surface_cell": {"a": 11.98, "b": 14.66, "gamma": 89.8}}}, "ground_state": {"method": "r²SCAN", "program": "dft", "energy_above_hull_meV_per_atom": 77, "magnetic_order": "none"}, "notes_on_the_results": {"notes": ["As cut, the slab has an electric field inside, from a polar cut or from charge that passes between its sides, and it wasn't relaxed. Another termination of this face needn't have one. Such a field tilts a slab's levels, and makes its energy depend on its thickness. So its figures are unreliable, and none is given as a value.", "The remaining notes are on the crystal's structure and ground state.", "The crystal lies 77 meV per atom above another structure of this formula, one built by analogy with a form of Ba₂IrO₅, in space group Pna2_1."], "on_the_method": {"known_error": "None applies, since it gives no value."}}, "run_times": {"this_property": ["The learned potential PET-OMat, first guess at the structure, which DFT may not use (32 atoms): 20 s on 4 vCPUs (AMD EPYC).", "The learned potential PET-OMat, screening and relaxations of candidate slabs, 5 runs (at most 128 atoms): from 2.2 min (1 face) to 20 min (15 faces) on 16 vCPUs (AMD EPYC), summing to 38 min.", "r²SCAN single point, 19 runs: from 10 s (32 atoms, 6 k-points, cell with vacuum) to 3.9 min (96 atoms, 10 k-points, cell with vacuum) on 16 vCPUs, summing to 22 min.", "r²SCAN relaxation in a fixed cell, 6 runs (cell with vacuum): from 25 s (32 atoms, 8 k-points, 7 steps) to 3.3 min (96 atoms, 4 k-points, 10 steps) on 16 vCPUs, summing to 6.8 min.", "r²SCAN single point with band energies, 4 runs: from 10 s (32 atoms, 20 k-points, bands at 1 k-point) to 3.6 min (96 atoms, 10 k-points, bands at 26 k-points, cell with vacuum) on 16 vCPUs (AMD EPYC), summing to 7.6 min.", "r²SCAN single point with band energies (32 atoms, 12 k-points, bands at 1 k-point): 33 s on 4 vCPUs (Intel Xeon).", "HSE06 single point with band energies (32 atoms, 20 k-points, bands at 2 k-points): 78 s on 32 vCPUs (Intel Xeon).", "HSE06 single point, 3 runs (cell with vacuum): from 82 s (32 atoms, 6 k-points) to 3.3 min (64 atoms, 3 k-points) on 16 vCPUs (Intel Xeon), summing to 7.8 min.", "Together these used 23 vCPU-hours.", "These runs were for 5 cuts of its faces together."]}}